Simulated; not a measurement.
{"formula": "Ti4IrCu", "space_group": "P4/mmm", "property": "relaxed structure and formation energy", "method": {"name": "r²SCAN", "program": "dft", "known_error": "On alloys and other crystals with few anions or none in our tests, it missed measured formation enthalpies by 0.05 eV per atom and volumes by 1.5% on average. Its competing phases and elements may have used any of our builds. Put on one zero, their energies agreed within 0.13 meV per atom in nine of ten, but about one magnetic run in fifty ended in another state."}, "notes": ["A learned potential took the relaxation's first steps, and DFT finished it. No distortion of lower symmetry was looked for, except any that an order of spins or orbitals brings, so the crystal may be unstable against one.", "The values with spin–orbit coupling rest on a further run, with no atom moved. All the others leave it out.", "The hull is built from a list of measured and predicted phases of these elements, in the same method. Most of those were relaxed by a learned potential and then loosely by DFT, which in a few left the potential's cell as it was.", "In our tests the cohesive energies of 22 transition metals missed by 0.4 eV per atom on average, and a compound carries its elements' errors in proportion.", "The states at the Fermi level are averaged over about 0.1 eV.", "A label such as Ti1 counts that element's sites, in the structure's order.", "The formation energy is relative to ω-Ti (lower in r²SCAN than its usual form), fcc Ir and fcc Cu.", "Our list of phases has no other structure of this formula, so none was compared."], "values": {"formation_energy_eV_per_atom": -0.428, "energy_above_hull_meV_per_atom": 29, "cohesive_energy_eV_per_atom": 5.39, "band_gap_eV": 0.0, "states_at_fermi_level_per_eV_per_atom": 0.46, "unenhanced_sommerfeld_coefficient_mJ_per_K2_per_mol_of_atoms": 1.09, "density_g_per_cm3": 8.07, "volume_Å3_per_atom": 15.34, "magnetic_order": "none", "formation_energy_with_spin_orbit_eV_per_atom": -0.426, "band_gap_with_spin_orbit_eV": 0.0, "states_at_fermi_level_with_spin_orbit_per_eV_per_atom": 0.47, "dimensions_of_bonding": 3, "is_polar": false, "nearest_neighbours_Å": {"Ti–Ir": 2.67, "Ti–Cu": 2.69}, "neighbours": {"Ti1": "4 Cu at 2.69 Å and 9 Ti (4 at 2.79, 4 at 3.01 and 1 at 3.30 Å)", "Ti2": "4 Ir at 2.67 Å and 9 Ti (4 at 2.79, 4 at 3.01 and 1 at 3.23 Å)", "Ir": "8 Ti at 2.67 Å and 4 Ir at 3.01 Å", "Cu": "8 Ti at 2.69 Å and 4 Cu at 3.01 Å"}, "lowest_mixture_of_other_formulas": [{"formula": "Ti3Ir", "space_group": "Pm-3n", "share_of_atoms": 0.667, "formation_energy_eV_per_atom": -0.614, "structure_is_from": "the Materials Project"}, {"formula": "TiCu", "space_group": "P4/nmm", "share_of_atoms": 0.333, "formation_energy_eV_per_atom": -0.143, "structure_is_from": "the Materials Project"}], "energy_above_that_mixture_meV_per_atom": 29}, "structure": {"cell": {"a": 3.015, "c": 10.131}, "sites": [["Ti", "2g", 0, 0, 0.3373], ["Ti", "2h", 0.5, 0.5, 0.1595], ["Ir", "1a", 0, 0, 0], ["Cu", "1d", 0.5, 0.5, 0.5]], "relaxed_in": "r²SCAN", "before_relaxation": {"source": "a calculated one from the Open Quantum Materials Database", "space_group": "P4/mmm", "cell": {"a": 3.022, "c": 10.108}, "sites": [["Ti", "2g", 0, 0, 0.3357], ["Ti", "2h", 0.5, 0.5, 0.161], ["Ir", "1a", 0, 0, 0], ["Cu", "1d", 0.5, 0.5, 0.5]]}}, "notes_on_the_results": {"notes": ["No lower state came from starting with parallel or opposed spins."]}, "run_times": {"relaxation_and_ground_state": ["The learned potential PET-MAD, first guess at the structure, which DFT may not use (6 atoms): 13 s on 4 vCPUs (AMD EPYC).", "r²SCAN single point, 13 runs: from 7 s (6 atoms, 384 k-points, light settings) to 30 s (12 atoms, 200 k-points, spin-polarised, light settings) on 4 vCPUs (AMD EPYC), summing to 3.2 min.", "r²SCAN relaxation (6 atoms, 392 k-points, 7 steps): 18 s on 4 vCPUs (AMD EPYC).", "r²SCAN relaxation (6 atoms, 972 k-points, 5 steps): 9 s on 16 vCPUs (AMD EPYC).", "r²SCAN single point with band energies (6 atoms, 486 k-points, bands at 241 k-points): 18 s on 4 vCPUs (AMD EPYC).", "r²SCAN single point with density of states (6 atoms, 200 k-points, 1,600-point k-mesh for the density of states): 14 s on 4 vCPUs (AMD EPYC).", "r²SCAN+SOC single point with density of states (6 atoms, 200 k-points, 1,600-point k-mesh for the density of states): 14 s on 16 vCPUs (AMD EPYC).", "Together these used 23 vCPU-minutes."]}}